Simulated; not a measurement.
{"formula": "CuMoO4", "space_group": "P-1", "property": "band gap and magnetic moments under pressure", "method": {"name": "r²SCAN, from cells of slightly less and more volume with the shape and atoms relaxed, at 0 K", "program": "dft", "known_error": "In our tests of r²SCAN on nine mostly stiff crystals without moments, the gap's dE/d ln V was on average 1.0 eV from the measured one and its dE/dP 7 meV per GPa, though a soft crystal's error per GPa can be many times that, and those tests say nothing of a magnet's slopes."}, "notes": ["The remaining notes are on the crystal's structure and ground state.", "r²SCAN can choose the wrong magnetic order, or give one to a crystal that really has none."], "caution": "Some of these results are doubtful; see the notes after them.", "values": {"gap_slope_with_pressure_meV_per_GPa": null, "gap_slope_with_log_volume_eV": null, "least_direct_gap_slope_with_log_volume_eV": null, "log_moment_slope_with_log_volume": 0.13, "hydrostatic_bulk_modulus_GPa": 76.4}, "measured": ["Measured: bulk modulus 67 GPa (α, second-order Birch-Murnaghan fit, B' fixed at 4, high-pressure powder XRD).", "Measured: bulk modulus 68 GPa (γ, powder, third-order Birch-Murnaghan fit, B0' = 3.1, high-pressure XRD).", "Measured: bulk modulus 62 GPa (α, powder, third-order Birch-Murnaghan fit, B0' = 5.1, high-pressure XRD)."], "structure": {"cell": {"a": 4.742, "b": 4.86, "c": 5.876, "alpha": 88.49, "beta": 80.65, "gamma": 87}, "sites": [["Cu", "2i", 0.0114, 0.2464, 0.3472], ["Mo", "2i", 0.4635, 0.2567, 0.825], ["O", "2i", 0.2349, 0.9022, 0.3796], ["O", "2i", 0.2472, 0.4317, 0.6467], ["O", "2i", 0.2802, 0.9541, 0.9085], ["O", "2i", 0.2885, 0.4257, 0.1227]], "relaxed_in": "r²SCAN", "starting_structure": "a calculated one from the Open Quantum Materials Database"}, "ground_state": {"method": "r²SCAN", "program": "dft", "energy_above_hull_meV_per_atom": 0, "band_gap_eV": 1.14, "magnetic_order": "antiferromagnetic"}, "notes_on_the_results": {"notes": ["With 2% less and more volume (steps of 0.02 in ln V), and the shape and atoms relaxed, in the same magnetic order, the pressure changes by +1.71 and −1.35 GPa, which is a bulk modulus of 76.4 GPa. Each 1% of volume changes a by 0.54%, b by 0.18% and c by 0.46%, and the angles too.", "The r²SCAN gap changes by −143 meV when squeezed and by +127 meV when stretched. Those make no single slope. The squeezed side alone gives a dE/d ln V of 7.17 eV and the stretched side 6.37, and neither counts as a result.", "The least direct gap changes by −131 meV when squeezed and by +116 meV when stretched. Those make no single slope. The squeezed side alone gives a dE/d ln V of 6.55 eV and the stretched side 5.81, and neither counts as a result.", "The integral of the spin density's size, which is 0.16 μB per atom, changes by −0.23% when squeezed and by +0.29% when stretched, so d ln m/d ln V is 0.13.", "The remaining notes are on the crystal's structure and ground state.", "The crystal's relaxation began in space group P2/c with 12 atoms in the primitive cell, and didn't keep that symmetry.", "Against the structure on which the magnetic orders were first compared, the lowest one's relaxation strains the crystal by up to 9.5% and shifts atoms by up to 0.18 Å.", "Without a U, the gap in r²SCAN of a compound with moments on an open d shell can be several times too narrow."]}, "run_times": {"this_property": ["r²SCAN relaxation in a fixed cell, 9 runs (24 atoms, 160 k-points, spin-polarised): from 53 s to 2.8 min (both of those: 6 steps) on 16 vCPUs, summing to 15 min.", "r²SCAN single point with band energies, 3 runs (24 atoms, 160 k-points, bands at 61 k-points, spin-polarised): 46 to 80 s each on 16 vCPUs (Intel Xeon), summing to 3.0 min.", "Together these used 4.7 vCPU-hours."]}}